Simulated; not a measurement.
{"formula": "YbOs2Si2", "space_group": "I4/mmm", "property": "surface energy and work function", "of": {"face": "(0 0 1)", "terminations": ["Yb, with Si at 1.25 Å beneath it as cut", "Si, with 2 Os at 1.16 Å beneath it as cut"]}, "method": {"name": "r²SCAN on a slab", "program": "dft", "known_error": "In our r²SCAN tests on four faces of Fe and Ni, work functions were 0.25 to 1.0 eV too low, and Fe's mean surface energy matched measurement; other magnets' are untested."}, "notes": ["The slab was started in the crystal's magnetic order, and no other was tried at the face.", "Its f electrons can settle in other orbitals than the crystal's, which isn't checked directly. In our tests that moved a metal's surface energy by about 0.1 J/m², and made an oxide's far too high.", "The surface stress is rough: in our test on one face of a metal, it went from 0.8 to 1.9 N/m with the mesh and the thickness.", "The moments are sizes, for each element's outermost atoms, however deep those lie. Each is within a sphere whose radius is about 0.4 of its atom's shortest bond, so a change in that bond at the face changes the value by that alone.", "The cut breaks 23.2 Yb–Os (3.18 Å), 23.2 Yb–Si (3.19 Å) and 5.8 Si–Si (2.49 Å) bonds per nm², for the two new faces together.", "The slab's two sides differ, so its energy and stress are their means, and any pair of numbers is in the order of the terminations.", "The slab is bare and stoichiometric. A learned potential (PET-OMat) chose its cut and starting positions, from which r²SCAN relaxed it, with its middle held. A reconstruction may have been missed, and no other thickness was tried.", "The values leave out spin–orbit coupling.", "The remaining notes are on the crystal's structure and ground state.", "r²SCAN binds trivalent Yb too weakly, by about 0.6 eV for each Yb atom beyond its usual error, and divalent YbCl₂ by 0.4, in our tests against measurement. It also puts Yb's filled 4f levels too high, which narrows the gap of a compound of divalent Yb or closes it."], "caution": "The crystal's structure or ground state is in some doubt; see the notes after the results.", "structure": {"cell": {"a": 4.154, "c": 9.635}, "sites": [["Yb", "2a", 0, 0, 0], ["Os", "4d", 0, 0.5, 0.25], ["Si", "4e", 0, 0, 0.3706]], "relaxed_in": "r²SCAN", "starting_structure": "a calculated one from the Materials Project", "slab": {"atoms": 30, "thickness_A": 14.5, "surface_cell": {"a": 4.15, "b": 8.31, "gamma": 90.0}}}, "values": {"mean_surface_energy_J_per_m2": 1.64, "work_function_eV": [2.44, 4.85], "mean_tensile_surface_stress_averaged_over_directions_N_per_m": 0.0, "outer_atoms_move_out_from_slab_middle_A": [{"Yb": -0.28}, {"Si": -0.1}], "moment_within_spheres_of_topmost_atoms_μB": [{"Yb": 0.02}, {"Yb": 0.33}], "their_moment_within_spheres_in_the_crystal_μB": [{"Yb": 0.32}, {"Yb": 0.32}]}, "ground_state": {"method": "r²SCAN", "program": "dft", "energy_above_hull_meV_per_atom": 0, "magnetic_order": "antiferromagnetic", "kind_of_order_is_decided_in_this_method": false}, "notes_on_the_results": {"notes": ["Another cut of this face gives 1.54 J/m².", "The remaining notes are on the crystal's structure and ground state.", "The magnetic order is undecided, since the lowest states are too close to rank with confidence. DFT often gives a metal weak moments that the real one lacks, so this one's may not be real.", "Spin–orbit coupling takes the ground state's density of states at the Fermi level from 1.11 to 1.52 per eV per atom. So large a change may come from a sharp peak, and is then unreliable.", "Spin–orbit coupling takes the ground state's largest spin moment from 0.32 to 0.21 μB."]}, "run_times": {"this_property": ["The learned potential PET-OMat, first guess at the structure, which DFT may not use (10 atoms): 11 s on 4 vCPUs (AMD EPYC).", "The learned potential PET-OMat, screening and relaxations of candidate slabs, 3 runs (at most 96 atoms): from 28 s (1 face) to 2.6 min (12 faces) on 16 vCPUs, summing to 3.5 min.", "r²SCAN relaxation in a fixed cell, 5 runs (spin-polarised, cell with vacuum): from 1.7 min to 3.5 min (both of those: 30 atoms, 45 k-points, 5 steps) on 16 vCPUs (AMD EPYC), summing to 13 min.", "r²SCAN single point, 10 runs (spin-polarised): from 55 s (10 atoms, 1,274 k-points) to 4.1 min (40 atoms, 84 k-points, cell with vacuum) on 16 vCPUs (AMD EPYC), summing to 23 min.", "Together these used 10 vCPU-hours.", "These runs were for 5 cuts of its faces together."]}}